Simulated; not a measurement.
{"formula": "LiTaF6", "space_group": "R-3", "property": "surface energy and band edges", "of": {"face": "(1 0 -1 4)", "termination": "half a plane of F, with half a plane of F at 0.55 Å and LiTaF2 at 1.60 Å beneath it as cut"}, "method": {"name": "r²SCAN on a slab, with HSE06 for the band edges that are marked so", "program": "dft", "known_error": "In our tests on ten faces, ionisation energies were on average 0.4 eV off in HSE06 and 0.8 in r²SCAN, and up to 1.1 and 1.7 too low (MgO), and seven faces' affinities 0.3 and 0.4 eV off on average, and up to 0.9 and 1.2; the surface energy is untested."}, "notes": ["The band edges are the crystal's own, and leave out the face's states in the gap.", "The cut isn't flat, but goes round some atoms.", "The cut breaks 10.2 Li–F (2.01 Å) bonds per nm², for the two new faces together.", "The slab is bare and stoichiometric. A learned potential (PET-OMat) chose its cut and starting positions, from which r²SCAN relaxed it, with its middle held. A reconstruction may have been missed.", "The remaining notes are on the crystal's structure and ground state.", "The gap of a halide in r²SCAN is typically 25 to 35% too narrow, by our tests.", "With spin–orbit coupling a gap in r²SCAN is usually too narrow, so it needn't be nearer the real one than the gap without."], "caution": "Some of these results are doubtful; see the notes after them.", "structure": {"cell": {"a": 5.205, "c": 13.618}, "sites": [["Li", "3a", 0, 0, 0], ["Ta", "3b", 0, 0, 0.5], ["F", "18f", 0.0088, 0.4023, 0.2475]], "relaxed_in": "r²SCAN", "starting_structure": "a calculated one from the Materials Project", "slab": {"atoms": 48, "thickness_A": 16.3, "surface_cell": {"a": 5.2, "b": 7.53, "gamma": 90.0}}}, "values": {"surface_energy_J_per_m2": 0.25, "ionisation_energy_eV": 10.91, "electron_affinity_eV": 3.79, "ionisation_energy_hse06_eV": 12.08, "electron_affinity_hse06_eV": 3.42, "gap_at_face_eV": 6.4, "filled_surface_states_above_valence_top_eV": 0.56, "empty_surface_states_below_conduction_bottom_eV": 0.16, "tensile_surface_stress_averaged_over_directions_N_per_m": 0.1, "outer_atoms_move_out_from_slab_middle_A": {"F": 0.11}}, "ground_state": {"method": "r²SCAN", "program": "dft", "energy_above_hull_meV_per_atom": 0, "magnetic_order": "none"}, "notes_on_the_results": {"notes": ["The gap is wider than any in our tests, so the band edges may be off by more than in those.", "The values leave out spin–orbit coupling, which takes the crystal's gap from 7.12 to 6.97 eV, and can move both band edges."]}, "run_times": {"this_property": ["The learned potential PET-OMat, first guess at the structure, which DFT may not use (8 atoms): 13 s on 4 vCPUs (AMD EPYC).", "The learned potential PET-OMat, screening and relaxations of candidate slabs, 3 runs (at most 128 atoms): from 2.3 min (1 face) to 9.6 min (14 faces) on 16 vCPUs (AMD EPYC), summing to 16 min.", "r²SCAN relaxation in a fixed cell, 2 runs (cell with vacuum, 6 steps): 25 s (24 atoms, 12 k-points) and 72 s (56 atoms, 6 k-points) on 4 vCPUs.", "r²SCAN relaxation in a fixed cell, 6 runs (cell with vacuum): from 16 s (40 atoms, 12 k-points, 6 steps) to 58 s (32 atoms, 12 k-points, 6 steps) on 16 vCPUs (AMD EPYC), summing to 3.2 min.", "r²SCAN single point, 7 runs: from 6 s (8 atoms, 108 k-points) to 42 s (56 atoms, 9 k-points, cell with vacuum) on 4 vCPUs, summing to 2.3 min.", "r²SCAN single point, 8 runs (cell with vacuum): from 10 s (56 atoms, 4 k-points) to 28 s (40 atoms, 16 k-points) on 16 vCPUs, summing to 2.2 min.", "r²SCAN single point with band energies, 4 runs (cell with vacuum): from 26 s (48 atoms, 12 k-points, bands at 29 k-points) to 39 s (80 atoms, 9 k-points, bands at 17 k-points) on 16 vCPUs (AMD EPYC), summing to 2.2 min.", "r²SCAN single point with band energies (8 atoms, 4×4×4 k-mesh, bands at 1 k-point): 4 s on 4 vCPUs (AMD EPYC).", "HSE06 single point with band energies (8 atoms, 4×4×4 k-mesh, bands at 1 k-point): 6 s on 16 vCPUs (AMD EPYC).", "HSE06 single point, 4 runs (cell with vacuum): from 28 s (24 atoms, 9 k-points) to 53 s (56 atoms, 4 k-points) on 16 vCPUs, summing to 2.9 min.", "Together these used 7.3 vCPU-hours.", "These runs were for 4 cuts of its faces together."]}}